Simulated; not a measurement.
{"subject": "Diffusion of Re along the coincidence interface of Ru(0001) with β-Si3N4(0001)", "series": ["Solutes and the host's own atoms diffusing along the coincidence interface of Ru(0001) with β-Si3N4(0001), in which the moving element changes", "Diffusion of Re along interfaces of Ru (hcp), in which the liner or cap changes"], "method": "Plane-wave PAW r²SCAN, at a cutoff of 510 eV, with no spin–orbit coupling, zero-point energy, tunnelling or entropy. The periodic cell has 318 sites and one defect, 13.5 Å from its images. Its size is fixed, as are the atoms at its second interface, 12.5 Å away. The perfect crystal's cell has 96 sites, and meshes that are about as dense. A learned potential proposed the defect's forms and the hops between them, some of several atoms at once, from 4.5 Å into the Ru, where heights are negative, to 1.0 Å beyond the interface. The guest wasn't tried on the sites of the Si3N4 or inside that, where it may lie lower. An optimiser of ours then relaxed on r²SCAN's forces the forms that might be lowest, and the forms and saddles of the lowest routes, aiming at 0.03 eV/Å, on 2 k-points and with a Gaussian smearing of 0.25 eV. Those runs had no spin. It passed by those of the host's hops that the potential, corrected by the case's DFT results, put about 0.3 eV or more under their route's top. For some lesser hop it found only a path that stays under the route's top, and no saddle. Hops in which atoms pass from site to site in a ring round the cell were left out. Each relaxed hop was traced from end to end, in steps that move no atom by more than about 1 Å, so a short one may have no points but its ends and its top. No frequencies were calculated. Each energy is a single point on 16 k-points, with a search for lower electronic states, extrapolated from a smearing of 0.15 eV. There the program solves a few k-points and interpolates to the rest, and the search's trials take a coarser mesh. The other methods are such single points on r²SCAN's deciding structures, on 16 k-points, scaled to their own volume of Ru: PBEsol (480 eV, lengths × 0.9954) and RPBE (480 eV, lengths × 1.0116). Lengths, charges and moments are r²SCAN's. A route is a chain of hops that carries Re on without end, at least partly along the named direction, and its migration barrier is its highest point over that defect's lowest form. A guest and its vacancy or extra atom travel together, within about half the cell's width, so routes on which they part are left out. Each activation energy counts from the lowest state in its own cell, so where the interface binds the mover it can have a higher one than the crystal and still carry more. An activation energy adds the cost of forming that defect from the lowest state of Re in the same cell, with the host's atoms taken from or given to the perfect crystal.", "known_errors": "In random cases without a gap, a second search, twice as hard and on another potential, changed the easiest direction's value by 0.03 eV on average (2% of the mean value), and by over 0.1 eV in 4 of 32, and the other direction's by 0.02 eV on average (1% of the mean value), and by over 0.1 eV in 3 of 32. In tests, mostly of metals' grain boundaries, a new search in a cell of about twice the area changed the easiest direction's value by 0.15 eV on average (8% of the mean value), and by over 0.1 eV in 7 of 12, and the other direction's by 0.13 eV on average (6% of the mean value), and by over 0.1 eV in 3 of 11. One ordered boundary or interface at 0 K isn't a real one, which is more disordered and has many routes.", "lab_check": "This sort missed its lab check, of activation energies along wires' interfaces. Differences between liners or caps were off by 0.39 eV, or 128% of their measured size. Real liners and caps are often amorphous, and ours are crystals.", "clean_interface": {"method": "r²SCAN", "surface_cells_of_wire_and_partner": [25, 3], "angle_between_their_shortest_lattice_vectors_deg": 30.0, "wire_strain_percent": 0, "partner_principal_strains_percent": [2.6, 2.6], "wire_thickness_A": 12.5, "partner_thickness_A": 12.0, "wire_atoms_in_a_full_layer": 25, "wire_atoms_added_at_the_interface": 0, "wires_outer_layers": [{"atoms": 25, "spacing_from_the_partners_first_layer_A": 2.01}], "pairs_across_the_interface": {"Ru-N": {"shortest_A": 2.09, "within_2.6_A": {"pairs_per_nm2": 11.4, "mean_A": 2.26}}, "Ru-Si": {"shortest_A": 2.3, "within_3.08_A": {"pairs_per_nm2": 17.1, "mean_A": 2.69}}}, "work_of_separation_J_m2": 2.63, "work_of_parting_one_layer_within_the_wire_J_m2": 5.14, "found_by": "learned potentials' searches over translations and the number of the wire's atoms, with the lowest forms relaxed in r²SCAN. The orientation and termination were chosen, and the interface was kept sharp."}, "in_the_perfect_crystal": [{"defect": "Re on a site", "searched": {"PET-MAD": {"starts": 5, "forms": 1}, "r²SCAN": {"forms": 1}}, "forms": [{"form": "A", "Re": {"neighbours_A": {"Ru": [2.64, 2.64, 2.64, 2.64, 2.64, 2.64, 2.71, 2.71, 2.71, 2.71, 2.71, 2.71]}, "next_atom_beyond_those_A": 3.78, "Voronoi_volume_A3": 13.5, "from_the_nearest_Ru_site_A": 0.0, "Bader_charge_e": 0.35}, "over_the_lowest_form_eV": {"r²SCAN": 0.0}}], "lowest_form_over_the_lowest_state_of_Re_here_eV": {"r²SCAN": 0.0, "PBEsol": 0.0, "RPBE": 0.0}}, {"defect": "Re in place of Ru, with one Ru vacancy", "searched": {"PET-MAD": {"starts": 40, "forms": 13, "paths": 31}, "r²SCAN": {"forms": 12, "paths": 2, "further_tops_looked_at": 2}}, "forms": [{"form": "A", "Re": {"neighbours_A": {"Ru": [2.64, 2.64, 2.64, 2.64, 2.64, 2.65, 2.71, 2.71, 2.71, 2.71, 2.72, 2.72]}, "next_atom_beyond_those_A": 3.77, "Voronoi_volume_A3": 13.6, "from_the_nearest_Ru_site_A": 0.0, "Bader_charge_e": 0.38}, "emptiest_Ru_site_before_it_was_emptied": {"neighbours_A": {"Ru": [2.64, 2.64, 2.64, 2.64, 2.64, 2.64, 2.7, 2.7, 2.7, 2.7, 2.7, 2.7]}, "next_atom_beyond_those_A": 3.78, "Voronoi_volume_A3": 13.5}, "nearest_atom_to_that_site_now_A": 2.61, "Re_to_that_A": 5.41, "over_the_lowest_form_eV": {"r²SCAN": 0.0}}, {"form": "B", "Re": {"neighbours_A": {"Ru": [2.64, 2.64, 2.64, 2.65, 2.65, 2.66, 2.69, 2.7, 2.71, 2.71, 2.71, 2.72]}, "next_atom_beyond_those_A": 3.77, "Voronoi_volume_A3": 13.5, "from_the_nearest_Ru_site_A": 0.02, "Bader_charge_e": 0.36}, "emptiest_Ru_site_before_it_was_emptied": {"neighbours_A": {"Ru": [2.64, 2.64, 2.64, 2.64, 2.64, 2.64, 2.7, 2.7, 2.7, 2.7, 2.7, 2.7]}, "next_atom_beyond_those_A": 3.78, "Voronoi_volume_A3": 13.5}, "nearest_atom_to_that_site_now_A": 2.6, "Re_to_that_A": 5.03, "over_the_lowest_form_eV": {"r²SCAN": 0.01}}, {"form": "C", "Re": {"neighbours_A": {"Ru": [2.63, 2.63, 2.64, 2.64, 2.64, 2.65, 2.71, 2.71, 2.71, 2.71, 2.71, 2.72]}, "next_atom_beyond_those_A": 3.78, "Voronoi_volume_A3": 13.5, "from_the_nearest_Ru_site_A": 0.02, "Bader_charge_e": 0.34}, "emptiest_Ru_site_before_it_was_emptied": {"neighbours_A": {"Ru": [2.64, 2.64, 2.64, 2.64, 2.64, 2.64, 2.7, 2.7, 2.7, 2.7, 2.7, 2.7]}, "next_atom_beyond_those_A": 3.78, "Voronoi_volume_A3": 13.5}, "nearest_atom_to_that_site_now_A": 2.61, "Re_to_that_A": 3.76, "over_the_lowest_form_eV": {"r²SCAN": 0.04}}, {"form": "D", "Re": {"neighbours_A": {"Ru": [2.63, 2.63, 2.63, 2.63, 2.65, 2.65, 2.65, 2.71, 2.71, 2.75, 2.75]}, "next_atom_beyond_those_A": 3.74, "Voronoi_volume_A3": 14.6, "from_the_nearest_Ru_site_A": 0.05, "Bader_charge_e": 0.34}, "emptiest_Ru_site_before_it_was_emptied": {"neighbours_A": {"Ru": [2.64, 2.64, 2.64, 2.64, 2.64, 2.64, 2.7, 2.7, 2.7, 2.7, 2.7, 2.7]}, "next_atom_beyond_those_A": 3.78, "Voronoi_volume_A3": 13.5}, "nearest_atom_to_that_site_now_A": 2.6, "Re_to_that_A": 2.6, "over_the_lowest_form_eV": {"r²SCAN": 0.08}}], "lowest_form_over_the_lowest_state_of_Re_here_eV": {"r²SCAN": 2.83, "PBEsol": 3.06, "RPBE": 2.67}, "main_hops": [{"hop": 1, "between_forms": ["D", "D"], "atoms_that_move_A": [["Re", 2.55]], "Re_at_the_top": {"neighbours_A": {"Ru": [2.45, 2.45, 2.45, 2.45]}, "next_atom_beyond_those_A": 2.97, "Voronoi_volume_A3": 17.2, "Bader_charge_e": 0.36}, "top_over_its_two_ends_eV": {"r²SCAN": [2.37, 2.37]}, "top_over_the_lowest_form_eV": {"r²SCAN": 2.45}}, {"hop": 2, "between_forms": ["D", "one that isn't listed"], "atoms_that_move_A": [["Ru", 2.58]], "Ru_at_the_top": {"neighbours_A": {"Re": [2.43], "Ru": [2.46, 2.46, 2.49]}, "next_atom_beyond_those_A": 2.93, "Voronoi_volume_A3": 17.3, "Bader_charge_e": 0.02}, "top_over_the_lowest_form_eV": {"r²SCAN": 2.46}}], "lowest_route_in_any_direction": {"hops_in_a_repeat": 6, "repeat_A": 4.26, "highest_hop": 2, "migration_barrier_eV": {"r²SCAN": 2.46, "PBEsol": 2.54, "RPBE": 2.28}}}, {"defect": "Re as an interstitial, or on a site beside an interstitial Ru atom", "not_calculated": "The learned potential put this defect's forms, and any routes that it found, over 1 eV above another's."}], "at_the_interface": [{"defect": "Re on a site", "searched": {"PET-MAD": {"starts": 34, "forms": 18}, "r²SCAN": {"forms": 8}}, "forms": [{"form": "A", "Re": {"height_A": -3.05, "neighbours_A": {"Ru": [2.55, 2.56, 2.57, 2.64, 2.64, 2.64, 2.69, 2.7, 2.7, 2.72, 2.72, 2.72]}, "next_atom_beyond_those_A": 3.7, "Voronoi_volume_A3": 13.2, "from_the_nearest_Ru_site_A": 0.02, "Bader_charge_e": 0.44}, "over_the_lowest_form_eV": {"r²SCAN": 0.0}}, {"form": "B", "Re": {"height_A": -3.0, "neighbours_A": {"Ru": [2.54, 2.58, 2.63, 2.65, 2.66, 2.66, 2.68, 2.7, 2.72, 2.73, 2.74, 2.74]}, "next_atom_beyond_those_A": 3.69, "Voronoi_volume_A3": 13.4, "from_the_nearest_Ru_site_A": 0.02, "Bader_charge_e": 0.43}, "over_the_lowest_form_eV": {"r²SCAN": 0.03}}, {"form": "C", "Re": {"height_A": -3.06, "neighbours_A": {"Ru": [2.52, 2.62, 2.63, 2.66, 2.67, 2.68, 2.69, 2.7, 2.7, 2.72, 2.75, 2.78]}, "next_atom_beyond_those_A": 3.72, "Voronoi_volume_A3": 13.5, "from_the_nearest_Ru_site_A": 0.02, "Bader_charge_e": 0.38}, "over_the_lowest_form_eV": {"r²SCAN": 0.05}}], "lowest_form_over_the_lowest_state_of_Re_here_eV": {"r²SCAN": 0.0, "PBEsol": 0.0, "RPBE": 0.0}}, {"defect": "Re in place of Ru, with one Ru vacancy", "searched": {"PET-MAD": {"starts": 292, "forms": 269, "paths": 338}, "r²SCAN": {"forms": 29, "paths": 11, "further_tops_looked_at": 14}}, "forms": [{"form": "A", "Re": {"height_A": -3.02, "neighbours_A": {"Ru": [2.54, 2.56, 2.57, 2.65, 2.65, 2.66, 2.68, 2.7, 2.7, 2.72, 2.73, 2.73]}, "next_atom_beyond_those_A": 3.68, "Voronoi_volume_A3": 13.2, "from_the_nearest_Ru_site_A": 0.07, "Bader_charge_e": 0.42}, "emptiest_Ru_site_before_it_was_emptied": {"height_A": -1.07, "neighbours_A": {"N": [2.23], "Si": [2.38], "Ru": [2.52, 2.59, 2.62, 2.65, 2.68, 2.7, 2.78, 2.82, 2.82]}, "next_atom_beyond_those_A": 3.02, "Voronoi_volume_A3": 13.0}, "nearest_atom_to_that_site_now_A": 2.14, "Re_to_that_A": 3.68, "over_the_lowest_form_eV": {"r²SCAN": 0.0}}, {"form": "B", "Re": {"height_A": -3.06, "neighbours_A": {"Ru": [2.54, 2.61, 2.61, 2.62, 2.62, 2.68, 2.7, 2.71, 2.71, 2.72, 2.73, 2.79]}, "next_atom_beyond_those_A": 3.71, "Voronoi_volume_A3": 13.4, "from_the_nearest_Ru_site_A": 0.09, "Bader_charge_e": 0.4}, "emptiest_Ru_site_before_it_was_emptied": {"height_A": -1.07, "neighbours_A": {"N": [2.23], "Si": [2.38], "Ru": [2.52, 2.59, 2.62, 2.65, 2.68, 2.7, 2.78, 2.82, 2.82]}, "next_atom_beyond_those_A": 3.02, "Voronoi_volume_A3": 13.0}, "nearest_atom_to_that_site_now_A": 2.14, "Re_to_that_A": 3.58, "over_the_lowest_form_eV": {"r²SCAN": 0.05}}, {"form": "C", "Re": {"height_A": -3.0, "neighbours_A": {"Ru": [2.62, 2.62, 2.64, 2.64, 2.68, 2.69, 2.7, 2.71, 2.71, 2.72, 2.74]}, "next_atom_beyond_those_A": 3.55, "Voronoi_volume_A3": 14.9, "from_the_nearest_Ru_site_A": 0.05, "Bader_charge_e": 0.34}, "emptiest_Ru_site_before_it_was_emptied": {"height_A": -0.98, "neighbours_A": {"N": [2.15], "Ru": [2.56, 2.62, 2.62, 2.63, 2.64, 2.69, 2.7, 2.82, 2.82]}, "next_atom_beyond_those_A": 3.19, "Voronoi_volume_A3": 14.2}, "nearest_atom_to_that_site_now_A": 2.31, "Re_to_that_A": 2.58, "over_the_lowest_form_eV": {"r²SCAN": 1.39}}, {"form": "D", "Re": {"height_A": -0.87, "neighbours_A": {"N": [2.06]}, "next_atom_beyond_those_A": 2.57, "Voronoi_volume_A3": 14.8, "from_the_nearest_Ru_site_A": 0.17, "Bader_charge_e": 0.6}, "emptiest_Ru_site_before_it_was_emptied": {"height_A": -3.05, "neighbours_A": {"Ru": [2.63, 2.63, 2.63, 2.68, 2.68, 2.68, 2.68, 2.68, 2.68, 2.7, 2.7, 2.7]}, "next_atom_beyond_those_A": 3.59, "Voronoi_volume_A3": 13.5}, "nearest_atom_to_that_site_now_A": 2.62, "Re_to_that_A": 2.64, "over_the_lowest_form_eV": {"r²SCAN": 1.43}}], "lowest_form_over_the_lowest_state_of_Re_here_eV": {"r²SCAN": 1.08, "PBEsol": 1.15, "RPBE": 1.04}, "main_hops": [{"hop": 1, "between_forms": ["one that isn't listed", "one that isn't listed"], "atoms_that_move_A": [["Ru", 2.71]], "Ru_at_the_top": {"height_A": -0.98, "neighbours_A": {"N": [2.17], "Ru": [2.41, 2.44], "Re": [2.42], "Si": [2.53]}, "next_atom_beyond_those_A": 2.8, "Voronoi_volume_A3": 16.2, "Bader_charge_e": 0.16}, "top_over_the_lowest_form_eV": {"r²SCAN": 3.4}}, {"hop": 2, "between_forms": ["D", "C"], "atoms_that_move_A": [["Re", 2.59]], "Re_at_the_top": {"height_A": -1.88, "neighbours_A": {"Ru": [2.44, 2.44, 2.5, 2.51]}, "next_atom_beyond_those_A": 2.76, "Voronoi_volume_A3": 17.5, "Bader_charge_e": 0.36, "moment_muB": 0.38}, "top_over_its_two_ends_eV": {"r²SCAN": [1.98, 2.02]}, "top_over_the_lowest_form_eV": {"r²SCAN": 3.42}}], "lowest_route_along_[2-1-10]": {"hops_in_a_repeat": 28, "repeat_A": {"[2-1-10]": 13.52, "[01-10]": 0.0}, "highest_hop": 2, "migration_barrier_eV": {"r²SCAN": 3.42, "PBEsol": 3.58, "RPBE": 3.15}}, "lowest_route_along_[01-10]": {"hops_in_a_repeat": 28, "repeat_A": {"[2-1-10]": 6.76, "[01-10]": 11.71}, "highest_hop": 2, "migration_barrier_eV": {"r²SCAN": 3.42, "PBEsol": 3.58, "RPBE": 3.15}}}, {"defect": "Re as an interstitial, or on a site beside an interstitial Ru atom", "searched": {"PET-MAD": {"starts": 273, "forms": 97, "paths": 736}, "r²SCAN": {"forms": 23, "paths": 11, "further_tops_looked_at": 7}}, "forms": [{"form": "A", "Re": {"height_A": -0.97, "neighbours_A": {"N": [2.2], "Ru": [2.61, 2.62, 2.63, 2.64, 2.66, 2.69, 2.7, 2.8, 2.84], "Si": [3.09]}, "next_atom_beyond_those_A": 3.43, "Voronoi_volume_A3": 14.3, "from_the_nearest_Ru_site_A": 0.03, "Bader_charge_e": 0.57}, "Ru_atom_farthest_off_a_site": {"height_A": 1.01, "neighbours_A": {"N": [2.03, 2.2, 2.27], "Si": [2.41], "Ru": [2.48, 2.58, 2.61]}, "next_atom_beyond_those_A": 2.84, "Voronoi_volume_A3": 14.2, "from_the_nearest_Ru_site_A": 2.47}, "Re_to_that_A": 3.43, "host_atoms_well_off_their_sites": 2, "over_the_lowest_form_eV": {"r²SCAN": 0.0}}, {"form": "B", "Re": {"height_A": -0.94, "neighbours_A": {"N": [2.1]}, "next_atom_beyond_those_A": 2.57, "Voronoi_volume_A3": 14.0, "from_the_nearest_Ru_site_A": 0.05, "Bader_charge_e": 0.62}, "Ru_atom_farthest_off_a_site": {"height_A": 0.95, "neighbours_A": {"N": [2.05, 2.15]}, "next_atom_beyond_those_A": 2.41, "Voronoi_volume_A3": 14.0, "from_the_nearest_Ru_site_A": 2.35}, "Re_to_that_A": 4.21, "host_atoms_well_off_their_sites": 1, "over_the_lowest_form_eV": {"r²SCAN": 0.68}}, {"form": "C", "Re": {"height_A": -1.01, "neighbours_A": {"N": [2.26], "Ru": [2.49, 2.57, 2.62, 2.62, 2.64, 2.64, 2.66, 2.69, 2.85]}, "next_atom_beyond_those_A": 3.0, "Voronoi_volume_A3": 13.5, "from_the_nearest_Ru_site_A": 0.07, "Bader_charge_e": 0.56}, "Ru_atom_farthest_off_a_site": {"height_A": 0.82, "neighbours_A": {"N": [2.06, 2.14, 2.15, 2.29], "Si": [2.27, 2.39, 2.64], "Ru": [2.41, 2.69], "Re": [2.49]}, "next_atom_beyond_those_A": 3.23, "Voronoi_volume_A3": 10.9, "from_the_nearest_Ru_site_A": 2.23}, "Re_to_that_A": 2.49, "host_atoms_well_off_their_sites": 1, "over_the_lowest_form_eV": {"r²SCAN": 2.15}}, {"form": "D", "Re": {"height_A": 0.12, "neighbours_A": {"N": [2.15, 2.19], "Ru": [2.3, 2.32, 2.32]}, "next_atom_beyond_those_A": 2.78, "Voronoi_volume_A3": 13.2, "from_the_nearest_Ru_site_A": 1.6, "Bader_charge_e": 0.78}, "over_the_lowest_form_eV": {"r²SCAN": 2.86}}], "lowest_form_over_the_lowest_state_of_Re_here_eV": {"r²SCAN": 1.27, "PBEsol": 1.2, "RPBE": 1.31}, "main_hops": [{"hop": 1, "between_forms": ["B", "D"], "atoms_that_move_A": [["Ru", 1.88], ["Ru", 1.64], ["Re", 1.57]], "Re_at_the_top": {"height_A": -0.15, "neighbours_A": {"N": [2.11, 2.42], "Ru": [2.4, 2.44, 2.44]}, "next_atom_beyond_those_A": 2.7, "Voronoi_volume_A3": 14.0, "Bader_charge_e": 0.71}, "top_over_its_two_ends_eV": {"r²SCAN": [2.72, 0.53]}, "top_over_the_lowest_form_eV": {"r²SCAN": 3.39}}, {"hop": 2, "between_forms": ["one that isn't listed", "one that isn't listed"], "atoms_that_move_A": [["Ru", 2.69]], "Ru_at_the_top": {"height_A": 0.46, "neighbours_A": {"N": [2.11, 2.31, 2.43], "Re": [2.19], "Si": [2.22, 2.38], "Ru": [2.67]}, "next_atom_beyond_those_A": 2.84, "Voronoi_volume_A3": 12.0, "Bader_charge_e": -0.12, "moment_muB": 0.3}, "top_over_the_lowest_form_eV": {"r²SCAN": 3.63}}, {"hop": 3, "between_forms": ["C", "B"], "atoms_that_move_A": [["Ru", 4.07]], "Ru_at_the_top": {"height_A": 0.46, "neighbours_A": {"N": [1.93, 2.37], "Si": [2.29, 2.43], "Re": [2.32], "Ru": [2.4, 2.48]}, "next_atom_beyond_those_A": 2.91, "Voronoi_volume_A3": 13.4, "Bader_charge_e": -0.03}, "top_over_its_two_ends_eV": {"r²SCAN": [1.56, 3.03]}, "top_over_the_lowest_form_eV": {"r²SCAN": 3.71}}], "lowest_route_along_[2-1-10]": {"hops_in_a_repeat": 25, "repeat_A": {"[2-1-10]": 6.76, "[01-10]": 11.71}, "highest_hop": 3, "migration_barrier_eV": {"r²SCAN": 3.71, "PBEsol": 3.98, "RPBE": 3.36}}, "lowest_route_along_[01-10]": {"hops_in_a_repeat": 25, "repeat_A": {"[2-1-10]": 6.76, "[01-10]": 11.71}, "highest_hop": 3, "migration_barrier_eV": {"r²SCAN": 3.71, "PBEsol": 3.98, "RPBE": 3.36}}}], "result": {"in the perfect crystal": {"carried_in_r²SCAN_by": "Re in place of Ru, with one Ru vacancy", "activation_energy_eV": {"r²SCAN": 5.3, "PBEsol": 5.6, "RPBE": 4.95}}, "along [2-1-10]": {"carried_in_r²SCAN_by": "Re in place of Ru, with one Ru vacancy", "activation_energy_eV": {"r²SCAN": 4.5, "PBEsol": 4.73, "RPBE": 4.19}}, "along [01-10]": {"carried_in_r²SCAN_by": "Re in place of Ru, with one Ru vacancy", "activation_energy_eV": {"r²SCAN": 4.5, "PBEsol": 4.73, "RPBE": 4.19}}, "segregation_energy_eV_negative_if_bound": {"r²SCAN": -0.29, "PBEsol": -0.25, "RPBE": -0.26}, "easiest_top_over_the_lowest_state_in_the_perfect_crystal_eV": {"r²SCAN": 4.2, "PBEsol": 4.48, "RPBE": 3.93}, "easiest_direction_less_the_perfect_crystal_eV": {"r²SCAN": -0.8, "PBEsol": -0.87, "RPBE": -0.76}, "agreement": "The methods agree on the sign. In r²SCAN, PBEsol and RPBE the activation energy is lower along the interface. They span 0.11 eV, or 13% of the largest.", "with_the_segregation_energy_counted": {"about": "That difference plus the segregation energy is the change in the activation energy of the flux of Re, while it's dilute and in equilibrium with the perfect crystal. A strongly bound one soon fills its sites, and then gains less.", "easiest_direction_less_the_perfect_crystal_eV": {"r²SCAN": -1.1, "PBEsol": -1.12, "RPBE": -1.02}, "agreement": "The methods agree on the sign. In r²SCAN, PBEsol and RPBE that flux has a lower activation energy along the interface. They span 0.10 eV, or 9% of the largest."}, "log10_rates": {"about": "The common logarithm of (kT/h) exp(−E/kT), per second, with that activation energy as E. The prefactor is assumed, and entropies and correlation are left out, so it may be off by a few powers of ten.", "at_100_C": {"easiest direction": {"r²SCAN": -47.9, "PBEsol": -51.0, "RPBE": -43.7, "spread": 7.3}, "perfect crystal": {"r²SCAN": -58.7, "PBEsol": -62.7, "RPBE": -54.0, "spread": 8.7}}, "at_400_C": {"easiest direction": {"r²SCAN": -20.5, "PBEsol": -22.3, "RPBE": -18.2, "spread": 4.1}, "perfect crystal": {"r²SCAN": -26.5, "PBEsol": -28.8, "RPBE": -23.9, "spread": 4.9}}}}, "structures": {"of": "Re in place of Ru, with one Ru vacancy, at the interface, relaxed in r²SCAN", "cell_A": [[13.5215, 0.0, 0.0], [-6.7608, 11.71, 0.0], [0.0, 0.0, 24.551]], "interface_at_z_A": 12.28, "symbols": "Si Si Si N N N N Si Si Si N N N N Si Si Si N N N N Si Si Si N N N N Si Si Si N N N N Si Si Si N N N N Ru Ru Ru Ru Ru Ru Ru Ru Ru Ru Ru Ru Ru Ru Ru Ru Ru Ru Ru Ru Ru Ru Ru Ru Ru Si Si Si N N N N Si Si Si N N N N Si Si Si N N N N Si Si Si N N N N Si Si Si N N N N Si Si Si N N N N Si Si Si N N N N Si Si Si N N N N Si Si Si N N N N Si Si Si N N N N Si Si Si N N N N Si Si Si N N N N Si Si Si N N N N Si Si Si N N N N Si Si Si N N N N Si Si Si N N N N Si Si Si N N N N Si Si Si N N N N Ru Ru Ru Ru Ru Ru Ru Ru Ru Ru Ru Ru Ru Ru Ru Ru Ru Ru Ru Ru Ru Ru Ru Ru Ru Ru Ru Ru Ru Ru Ru Ru Ru Ru Ru Ru Ru Ru Ru Ru Ru Ru Ru Ru Ru Ru Ru Ru Ru Ru Ru Ru Ru Ru Ru Ru Ru Ru Ru Ru Ru Ru Ru Ru Ru Ru Ru Ru Ru Ru Ru Ru Ru Ru Ru Ru Ru Ru Ru Ru Ru Ru Ru Ru Ru Ru Ru Ru Ru Ru Ru Ru Ru Ru Ru Ru Ru Ru Ru Ru Ru Ru Ru Ru Ru Ru Ru Ru Ru Ru Ru Ru Ru Ru Ru Ru Ru Ru Ru Ru Ru Ru Ru Re", "lowest_form_A": [[5.56, 6.4, 21.94], [5.19, 9.4, 21.88], [2.72, 7.6, 21.95], [4.49, 7.79, 22.01], [11.28, 1.07, 21.82], [6.95, 1.43, 21.82], [2.04, 9.21, 21.82], [-1.22, 10.32, 21.88], [5.22, 1.65, 21.95], [-4.0, 11.5, 21.94], [4.5, 0.03, 22.01], [4.53, 5.0, 21.82], [0.17, 5.33, 21.82], [2.06, 1.39, 21.82], [-1.19, 2.46, 21.95], [-1.56, 5.52, 21.94], [9.54, 3.7, 21.88], [-2.23, 3.9, 22.01], [-2.26, 8.89, 21.8], [6.95, 9.22, 21.8], [8.83, 5.32, 21.8], [7.97, 1.47, 23.22], [1.5, 10.07, 23.22], [10.8, 0.17, 23.22], [9.01, 0.0, 23.22], [2.04, 6.82, 23.37], [6.61, 6.43, 23.38], [4.72, 10.33, 23.2], [1.08, 5.34, 23.28], [1.6, 2.17, 23.28], [4.08, 4.2, 23.28], [2.25, 3.9, 23.21], [-4.5, 10.58, 23.38], [-0.18, 10.26, 23.2], [4.88, 2.63, 23.37], [7.9, 9.18, 23.23], [8.38, 6.16, 23.23], [-2.76, 8.08, 23.23], [-4.51, 7.81, 23.18], [8.97, 2.83, 23.2], [-0.17, 2.26, 23.37], [-2.11, 6.41, 23.38], [4.95, 10.17, 0.68], [10.39, 0.82, 0.84], [9.0, 3.11, 0.68], [7.59, 5.4, 0.71], [6.31, 7.77, 0.62], [-5.88, 10.24, 0.71], [-0.46, 0.89, 0.66], [-1.81, 3.14, 0.74], [-3.13, 5.49, 0.62], [-4.51, 7.81, 0.79], [-3.19, 10.16, 0.62], [2.24, 0.79, 0.64], [0.85, 3.18, 0.82], [-0.44, 5.47, 0.64], [-1.72, 7.78, 0.71], [-0.43, 10.15, 0.68], [4.94, 0.76, 0.74], [3.58, 3.05, 0.82], [2.33, 5.48, 0.82], [1.0, 7.76, 0.66], [2.27, 10.11, 0.84], [7.61, 0.78, 0.84], [6.22, 3.07, 0.66], [4.96, 5.45, 0.64], [3.63, 7.81, 0.74], [5.64, 6.37, 13.28], [5.33, 9.52, 13.32], [2.89, 7.55, 13.33], [4.66, 7.88, 13.36], [11.36, 1.18, 13.33], [6.85, 1.36, 13.3], [2.18, 9.11, 13.32], [-1.11, 10.15, 13.29], [5.13, 1.53, 13.32], [-4.02, 11.43, 13.29], [-2.22, 11.54, 13.36], [4.52, 5.03, 13.22], [0.2, 5.34, 13.23], [2.14, 1.37, 13.23], [-1.11, 2.53, 13.35], [-1.54, 5.59, 13.27], [9.54, 3.61, 13.1], [11.33, 3.93, 13.19], [-2.12, 8.76, 13.21], [7.04, 9.34, 13.23], [8.79, 5.2, 13.14], [7.98, 1.41, 14.59], [1.63, 10.06, 14.63], [10.8, 0.24, 14.64], [9.05, -0.01, 14.54], [2.31, 6.7, 14.73], [6.61, 6.34, 14.71], [4.78, 10.35, 14.71], [1.24, 5.31, 14.62], [1.62, 2.28, 14.64], [4.02, 4.1, 14.61], [2.28, 3.9, 14.52], [-4.48, 10.62, 14.75], [-0.13, 10.21, 14.7], [4.7, 2.48, 14.71], [8.03, 9.21, 14.64], [8.34, 6.14, 14.57], [-2.72, 7.95, 14.62], [-4.47, 7.76, 14.54], [9.04, 2.82, 14.61], [-0.12, 2.48, 14.75], [-2.02, 6.36, 14.73], [5.58, 6.36, 16.12], [5.26, 9.42, 16.12], [2.78, 7.61, 16.15], [4.54, 7.8, 16.1], [11.3, 1.04, 16.12], [7.02, 1.44, 16.08], [2.08, 9.22, 16.12], [-1.17, 10.26, 16.11], [5.26, 1.62, 16.13], [-3.97, 11.51, 16.15], [4.56, -0.01, 16.1], [4.54, 4.93, 16.09], [0.26, 5.33, 16.1], [2.07, 1.42, 16.11], [-1.17, 2.46, 16.15], [-1.5, 5.49, 16.13], [9.54, 3.69, 16.06], [11.3, 3.88, 16.08], [-2.22, 8.83, 16.08], [7.02, 9.22, 16.09], [8.82, 5.3, 16.06], [8.0, 1.43, 17.52], [1.57, 10.08, 17.54], [10.8, 0.18, 17.54], [9.04, -0.01, 17.52], [2.27, 6.76, 17.58], [6.56, 6.34, 17.56], [4.77, 10.28, 17.55], [1.24, 5.32, 17.54], [1.57, 2.28, 17.54], [4.04, 4.08, 17.53], [2.28, 3.9, 17.52], [-4.49, 10.66, 17.58], [-0.2, 10.25, 17.55], [4.77, 2.48, 17.57], [8.0, 9.22, 17.53], [8.33, 6.17, 17.5], [-2.72, 7.98, 17.52], [-4.48, 7.79, 17.5], [9.03, 2.86, 17.52], [-0.19, 2.45, 17.59], [-1.99, 6.37, 17.57], [5.57, 6.37, 19.01], [5.24, 9.41, 18.99], [2.76, 7.61, 19.03], [4.53, 7.8, 19.02], [11.3, 1.03, 18.98], [7.0, 1.45, 18.96], [2.03, 9.22, 18.98], [-1.2, 10.28, 18.98], [5.24, 1.62, 19.02], [-4.0, 11.52, 19.02], [4.52, -0.0, 19.02], [4.54, 4.93, 18.98], [0.24, 5.34, 18.98], [2.03, 1.42, 18.99], [-1.19, 2.47, 19.03], [-1.52, 5.51, 19.02], [9.53, 3.71, 18.97], [-2.23, 3.9, 19.02], [-2.22, 8.83, 18.96], [7.0, 9.24, 18.96], [8.79, 5.32, 18.95], [7.98, 1.44, 20.4], [1.53, 10.09, 20.41], [10.78, 0.18, 20.41], [9.02, -0.0, 20.44], [2.25, 6.76, 20.47], [6.55, 6.37, 20.46], [4.74, 10.27, 20.42], [1.22, 5.33, 20.42], [1.55, 2.28, 20.42], [4.02, 4.09, 20.41], [2.26, 3.9, 20.44], [-4.5, 10.66, 20.47], [-0.22, 10.28, 20.42], [4.75, 2.48, 20.46], [7.98, 9.23, 20.4], [8.31, 6.19, 20.39], [-2.74, 7.99, 20.39], [-4.5, 7.8, 20.41], [9.03, 2.87, 20.41], [-0.21, 2.46, 20.47], [-2.02, 6.38, 20.46], [3.62, 10.95, 2.87], [8.99, 1.58, 2.87], [7.64, 3.9, 2.76], [6.31, 6.27, 2.85], [4.98, 8.61, 2.74], [6.29, 10.95, 2.77], [11.73, 1.58, 2.8], [10.34, 3.92, 2.75], [9.0, 6.21, 2.76], [7.62, 8.62, 2.76], [-4.5, 10.92, 2.85], [0.91, 1.55, 2.78], [-0.5, 3.95, 2.81], [-1.83, 6.24, 2.85], [-3.12, 8.61, 2.76], [-1.81, 10.9, 2.74], [3.59, 1.51, 2.81], [2.25, 3.91, 2.82], [0.87, 6.25, 2.78], [-0.44, 8.59, 2.77], [0.89, 10.91, 2.87], [6.28, 1.57, 2.79], [4.96, 3.93, 2.78], [3.65, 6.27, 2.81], [2.25, 8.57, 2.79], [4.96, 10.14, 4.93], [10.36, 0.8, 4.96], [9.0, 3.15, 4.92], [7.65, 5.46, 4.93], [6.29, 7.82, 4.92], [7.64, 10.16, 4.91], [-0.47, 0.79, 4.93], [11.69, 3.13, 4.94], [10.34, 5.46, 4.93], [-4.52, 7.82, 4.91], [-3.16, 10.16, 4.93], [2.23, 0.79, 4.91], [0.87, 3.13, 4.93], [-0.47, 5.48, 4.93], [-1.82, 7.82, 4.91], [-0.49, 10.15, 4.93], [4.94, 0.78, 4.94], [3.6, 3.12, 4.93], [2.23, 5.48, 4.94], [0.89, 7.81, 4.93], [2.24, 10.15, 4.94], [7.63, 0.78, 4.94], [6.29, 3.13, 4.93], [4.95, 5.47, 4.92], [3.59, 7.82, 4.94], [3.58, 10.94, 7.11], [8.99, 1.58, 7.12], [7.65, 3.91, 7.07], [6.29, 6.25, 7.09], [4.92, 8.6, 7.08], [6.28, 10.94, 7.07], [11.71, 1.58, 7.12], [10.35, 3.9, 7.09], [9.0, 6.28, 7.04], [7.65, 8.59, 7.04], [-4.54, 10.95, 7.08], [0.87, 1.58, 7.1], [-0.48, 3.9, 7.12], [-1.83, 6.27, 7.1], [-3.19, 8.6, 7.06], [-1.82, 10.96, 7.07], [3.58, 1.6, 7.1], [2.22, 3.92, 7.06], [0.88, 6.25, 7.1], [-0.48, 8.61, 7.08], [0.87, 10.95, 7.09], [6.29, 1.6, 7.11], [4.93, 3.91, 7.1], [3.56, 6.25, 7.1], [2.21, 8.59, 7.1], [4.92, 10.16, 9.22], [9.03, 3.15, 9.23], [7.7, 5.48, 9.17], [6.29, 7.83, 9.15], [7.59, 10.11, 9.15], [-0.45, 0.76, 9.25], [-1.85, 3.13, 9.29], [10.3, 5.45, 9.16], [-4.53, 7.84, 9.21], [-3.18, 10.16, 9.15], [2.23, 0.83, 9.17], [0.84, 3.11, 9.3], [-0.47, 5.47, 9.19], [-1.86, 7.89, 9.16], [-0.47, 10.17, 9.22], [4.92, 0.88, 9.22], [3.59, 3.16, 9.28], [2.18, 5.49, 9.28], [0.82, 7.81, 9.25], [2.19, 10.16, 9.23], [7.63, 0.8, 9.22], [6.3, 3.18, 9.24], [4.9, 5.46, 9.16], [3.51, 7.79, 9.22], [3.51, 10.93, 11.28], [9.02, 1.56, 11.32], [7.7, 4.05, 11.35], [6.31, 6.28, 11.1], [4.87, 8.47, 11.23], [6.34, 10.87, 11.33], [11.72, 1.38, 11.31], [9.02, 6.24, 11.29], [7.59, 8.58, 11.31], [-4.55, 10.9, 11.12], [0.94, 1.51, 11.39], [-0.5, 3.9, 11.44], [-1.9, 6.29, 11.11], [-3.16, 8.68, 11.31], [-1.9, 11.07, 11.22], [3.53, 1.68, 11.4], [2.16, 3.92, 11.29], [0.78, 6.23, 11.37], [-0.6, 8.55, 11.35], [0.91, 11.02, 11.29], [6.41, 1.68, 11.28], [4.96, 4.0, 11.35], [3.52, 6.17, 11.39], [2.09, 8.65, 11.3], [10.34, 0.8, 9.25]], "top_of_the_easiest_route_A": [[5.56, 6.4, 21.94], [5.19, 9.4, 21.88], [2.72, 7.6, 21.95], [4.49, 7.79, 22.01], [11.28, 1.07, 21.82], [6.95, 1.43, 21.82], [2.04, 9.21, 21.82], [-1.22, 10.32, 21.88], [5.22, 1.65, 21.95], [-4.0, 11.5, 21.94], [4.5, 0.03, 22.01], [4.53, 5.0, 21.82], [0.17, 5.33, 21.82], [2.06, 1.39, 21.82], [-1.19, 2.46, 21.95], [-1.56, 5.52, 21.94], [9.54, 3.7, 21.88], [-2.23, 3.9, 22.01], [-2.26, 8.89, 21.8], [6.95, 9.22, 21.8], [8.83, 5.32, 21.8], [7.97, 1.47, 23.22], [1.5, 10.07, 23.22], [10.8, 0.17, 23.22], [9.01, 0.0, 23.22], [2.04, 6.82, 23.37], [6.61, 6.43, 23.38], [4.72, 10.33, 23.2], [1.08, 5.34, 23.28], [1.6, 2.17, 23.28], [4.08, 4.2, 23.28], [2.25, 3.9, 23.21], [-4.5, 10.58, 23.38], [-0.18, 10.26, 23.2], [4.88, 2.63, 23.37], [7.9, 9.18, 23.23], [8.38, 6.16, 23.23], [-2.76, 8.08, 23.23], [-4.51, 7.81, 23.18], [8.97, 2.83, 23.2], [-0.17, 2.26, 23.37], [-2.11, 6.41, 23.38], [4.95, 10.17, 0.68], [10.39, 0.82, 0.84], [9.0, 3.11, 0.68], [7.59, 5.4, 0.71], [6.31, 7.77, 0.62], [-5.88, 10.24, 0.71], [-0.46, 0.89, 0.66], [-1.81, 3.14, 0.74], [-3.13, 5.49, 0.62], [-4.51, 7.81, 0.79], [-3.19, 10.16, 0.62], [2.24, 0.79, 0.64], [0.85, 3.18, 0.82], [-0.44, 5.47, 0.64], [-1.72, 7.78, 0.71], [-0.43, 10.15, 0.68], [4.94, 0.76, 0.74], [3.58, 3.05, 0.82], [2.33, 5.48, 0.82], [1.0, 7.76, 0.66], [2.27, 10.11, 0.84], [7.61, 0.78, 0.84], [6.22, 3.07, 0.66], [4.96, 5.45, 0.64], [3.63, 7.81, 0.74], [5.64, 6.37, 13.27], [5.31, 9.51, 13.33], [2.86, 7.53, 13.33], [4.62, 7.86, 13.35], [11.32, 1.19, 13.32], [6.84, 1.38, 13.33], [2.14, 9.09, 13.32], [-1.12, 10.16, 13.31], [5.13, 1.54, 13.32], [-4.03, 11.42, 13.29], [-2.24, 11.56, 13.36], [4.52, 5.02, 13.21], [0.15, 5.29, 13.22], [2.11, 1.36, 13.22], [-1.2, 2.59, 13.33], [-1.59, 5.57, 13.28], [9.4, 3.62, 13.36], [11.15, 3.95, 13.37], [-2.14, 8.77, 13.27], [7.0, 9.3, 13.3], [8.5, 5.03, 13.28], [7.93, 1.34, 14.65], [1.61, 10.04, 14.63], [10.77, 0.24, 14.63], [9.03, -0.04, 14.55], [2.27, 6.68, 14.73], [6.55, 6.38, 14.74], [4.75, 10.34, 14.72], [1.2, 5.28, 14.62], [1.58, 2.27, 14.62], [4.0, 4.1, 14.61], [2.26, 3.89, 14.51], [-4.5, 10.6, 14.75], [-0.15, 10.21, 14.72], [4.68, 2.48, 14.72], [8.02, 9.18, 14.68], [8.26, 6.1, 14.6], [-2.76, 7.93, 14.66], [-4.5, 7.73, 14.56], [9.01, 2.72, 14.76], [-0.16, 2.5, 14.73], [-2.03, 6.36, 14.75], [5.54, 6.37, 16.14], [5.23, 9.42, 16.13], [2.75, 7.59, 16.14], [4.5, 7.8, 16.11], [11.29, 1.03, 16.12], [6.98, 1.4, 16.12], [2.04, 9.2, 16.12], [-1.2, 10.25, 16.12], [5.23, 1.6, 16.14], [-4.0, 11.5, 16.15], [4.52, -0.02, 16.11], [4.51, 4.92, 16.09], [0.24, 5.32, 16.1], [2.03, 1.41, 16.1], [-1.19, 2.45, 16.14], [-1.53, 5.48, 16.15], [9.51, 3.67, 16.14], [11.28, 3.87, 16.12], [-2.24, 8.82, 16.1], [6.99, 9.22, 16.12], [8.78, 5.28, 16.09], [7.97, 1.41, 17.55], [1.55, 10.07, 17.54], [10.78, 0.18, 17.54], [9.02, -0.02, 17.53], [2.24, 6.75, 17.58], [6.54, 6.34, 17.57], [4.75, 10.28, 17.56], [1.22, 5.31, 17.54], [1.55, 2.27, 17.54], [4.02, 4.08, 17.53], [2.26, 3.89, 17.52], [-4.51, 10.66, 17.59], [-0.22, 10.24, 17.56], [4.75, 2.47, 17.58], [7.98, 9.22, 17.55], [8.3, 6.17, 17.52], [-2.74, 7.97, 17.54], [-4.5, 7.78, 17.52], [9.01, 2.84, 17.57], [-0.21, 2.44, 17.58], [-2.01, 6.36, 17.58], [5.55, 6.37, 19.02], [5.22, 9.41, 18.99], [2.75, 7.6, 19.03], [4.51, 7.79, 19.03], [11.29, 1.02, 18.98], [6.98, 1.44, 18.99], [2.02, 9.21, 18.98], [-1.21, 10.28, 18.99], [5.22, 1.61, 19.03], [-4.01, 11.51, 19.03], [4.51, -0.01, 19.03], [4.52, 4.93, 18.98], [0.23, 5.34, 18.98], [2.02, 1.41, 18.99], [-1.2, 2.46, 19.03], [-1.53, 5.51, 19.02], [9.52, 3.7, 19.0], [-2.25, 3.89, 19.03], [-2.24, 8.83, 18.97], [6.99, 9.24, 18.98], [8.78, 5.31, 18.97], [7.98, 1.43, 20.41], [1.53, 10.09, 20.41], [10.78, 0.18, 20.41], [9.02, -0.0, 20.44], [2.24, 6.76, 20.47], [6.54, 6.37, 20.46], [4.73, 10.27, 20.42], [1.21, 5.33, 20.42], [1.54, 2.28, 20.42], [4.01, 4.09, 20.42], [2.26, 3.9, 20.44], [-4.51, 10.66, 20.47], [-0.23, 10.28, 20.42], [4.74, 2.48, 20.47], [7.98, 9.23, 20.4], [8.3, 6.19, 20.39], [-2.75, 7.99, 20.4], [-4.5, 7.8, 20.42], [9.02, 2.86, 20.43], [-0.22, 2.46, 20.47], [-2.03, 6.38, 20.47], [3.63, 10.94, 2.86], [8.99, 1.58, 2.86], [7.65, 3.89, 2.76], [6.31, 6.28, 2.85], [4.98, 8.61, 2.74], [6.3, 10.95, 2.76], [11.74, 1.58, 2.79], [10.34, 3.92, 2.74], [9.01, 6.21, 2.76], [7.63, 8.62, 2.76], [-4.49, 10.92, 2.85], [0.91, 1.55, 2.78], [-0.49, 3.95, 2.8], [-1.83, 6.24, 2.85], [-3.12, 8.61, 2.76], [-1.8, 10.91, 2.74], [3.6, 1.52, 2.81], [2.25, 3.91, 2.82], [0.88, 6.25, 2.78], [-0.43, 8.59, 2.76], [0.89, 10.9, 2.86], [6.29, 1.57, 2.79], [4.96, 3.93, 2.78], [3.66, 6.27, 2.81], [2.26, 8.57, 2.79], [4.97, 10.15, 4.93], [10.37, 0.8, 4.92], [9.01, 3.15, 4.91], [7.67, 5.47, 4.9], [6.3, 7.84, 4.92], [7.65, 10.16, 4.91], [-0.46, 0.79, 4.92], [11.72, 3.13, 4.93], [10.35, 5.47, 4.92], [-4.51, 7.82, 4.91], [-3.14, 10.15, 4.93], [2.25, 0.79, 4.91], [0.88, 3.13, 4.92], [-0.45, 5.48, 4.91], [-1.81, 7.83, 4.91], [-0.48, 10.15, 4.94], [4.96, 0.78, 4.94], [3.61, 3.13, 4.93], [2.25, 5.49, 4.93], [0.9, 7.82, 4.93], [2.26, 10.15, 4.94], [7.64, 0.79, 4.93], [6.3, 3.13, 4.92], [4.95, 5.47, 4.91], [3.6, 7.83, 4.94], [3.6, 10.94, 7.08], [9.01, 1.58, 7.09], [7.67, 3.89, 7.02], [6.29, 6.28, 7.05], [4.94, 8.61, 7.08], [6.3, 10.94, 7.06], [11.74, 1.57, 7.09], [10.37, 3.87, 7.03], [9.01, 6.31, 7.03], [7.7, 8.59, 7.03], [-4.51, 10.95, 7.08], [0.9, 1.59, 7.09], [-0.44, 3.91, 7.1], [-1.79, 6.28, 7.06], [-3.21, 8.59, 7.05], [-1.79, 10.97, 7.07], [3.61, 1.61, 7.09], [2.25, 3.93, 7.05], [0.9, 6.26, 7.09], [-0.47, 8.61, 7.08], [0.89, 10.95, 7.09], [6.31, 1.6, 7.09], [4.95, 3.92, 7.09], [3.58, 6.26, 7.09], [2.22, 8.6, 7.1], [4.94, 10.18, 9.2], [10.36, 0.8, 9.21], [9.02, 3.15, 9.23], [7.67, 5.45, 9.04], [6.35, 7.85, 9.15], [7.64, 10.12, 9.14], [-0.42, 0.76, 9.23], [-1.75, 3.11, 9.21], [10.38, 5.43, 9.06], [-3.16, 10.17, 9.15], [2.25, 0.84, 9.16], [0.9, 3.12, 9.26], [-0.45, 5.48, 9.17], [-1.91, 7.89, 9.18], [-0.45, 10.18, 9.22], [4.95, 0.88, 9.21], [3.64, 3.17, 9.27], [2.22, 5.52, 9.27], [0.82, 7.83, 9.25], [2.23, 10.18, 9.22], [7.66, 0.83, 9.22], [6.35, 3.21, 9.24], [4.94, 5.48, 9.16], [3.55, 7.8, 9.21], [3.54, 10.98, 11.26], [9.04, 1.55, 11.28], [7.83, 4.23, 11.37], [6.41, 6.3, 11.09], [4.89, 8.52, 11.23], [6.34, 10.93, 11.27], [11.72, 1.47, 11.27], [10.49, 3.94, 11.22], [7.54, 8.7, 11.41], [-4.51, 10.89, 11.1], [0.97, 1.53, 11.36], [-0.34, 3.92, 11.38], [-1.94, 6.28, 11.11], [-3.12, 8.76, 11.48], [-1.84, 11.1, 11.23], [3.55, 1.68, 11.39], [2.26, 3.94, 11.26], [0.8, 6.26, 11.36], [-0.55, 8.59, 11.33], [0.93, 11.03, 11.28], [6.45, 1.73, 11.29], [4.98, 4.04, 11.35], [3.53, 6.21, 11.37], [2.12, 8.69, 11.29], [9.03, 7.06, 10.4]]}, "run_times": ["search for forms and paths on the learned potential PET-MAD, 28 runs (95 to 319 atoms): 2 to 3,656 s each on 8 vCPUs (AMD EPYC, AMD EPYC 9755, Intel Xeon).", "search for forms and paths on the learned potential PET-MAD, 3 runs (317 to 319 atoms): 46 to 26,053 s each on 16 vCPUs (AMD EPYC, AMD EPYC 9755, Intel Xeon).", "force constants on the learned potential PET-MAD, from which DFT's optimiser starts, 29 runs (317 to 319 atoms): 144 to 957 s each on 8 vCPUs (AMD EPYC, AMD EPYC 9755, Intel Xeon).", "r²SCAN relaxations of forms, paths and saddles in the DFT code, 32 runs (317 to 319 atoms): 27 to 291 s each on one H100.", "r²SCAN single point, with a search for lower electronic states, in the DFT code, 16 runs (317 to 319 atoms): 102 to 183 s each on one H100.", "PBEsol stresses of the perfect crystal, for its lattice, in the DFT code (2 atoms): 13 s on 16 vCPUs (AMD EPYC).", "PBEsol single point, with a search for lower electronic states, in the DFT code, 8 runs (317 to 319 atoms): 54 to 68 s each on one H100.", "RPBE stresses of the perfect crystal, for its lattice, in the DFT code (2 atoms): 13 s on 16 vCPUs (AMD EPYC).", "RPBE single point, with a search for lower electronic states, in the DFT code, 8 runs (317 to 319 atoms): 60 to 80 s each on one H100.", "r²SCAN single point, with a search for lower electronic states, in the DFT code (318 atoms): 100 s on one H200.", "PBEsol single point, with a search for lower electronic states, in the DFT code (318 atoms): 60 s on one H200.", "RPBE single point, with a search for lower electronic states, in the DFT code (318 atoms): 60 s on one H200.", "r²SCAN relaxations of forms, paths and saddles in the DFT code, 15 runs (95 to 96 atoms): 291 to 1,117 s each on 8 vCPUs (AMD EPYC 9755).", "r²SCAN single point, with a search for lower electronic states, in the DFT code, 8 runs (95 to 96 atoms): 584 to 1,716 s each on 8 vCPUs (AMD EPYC, AMD EPYC 9755).", "PBEsol single point, with a search for lower electronic states, in the DFT code, 6 runs (95 to 96 atoms): 355 to 708 s each on 8 vCPUs (AMD EPYC, AMD EPYC 9755).", "RPBE single point, with a search for lower electronic states, in the DFT code, 6 runs (95 to 96 atoms): 338 to 778 s each on 8 vCPUs (AMD EPYC, AMD EPYC 9755)."]}